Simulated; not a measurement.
{"formula": "BeCdSn2P4", "space_group": "I-4", "property": "effective masses", "method": {"name": "r²SCAN without spin–orbit coupling or phonons, as the bare bands' conductivity masses, averaged over each edge's carriers at 300 K", "program": "The DFT code and BoltzTraP2 26.3.1", "known_error": "In our tests against HSE06 with spin–orbit coupling, r²SCAN's mean masses were 8% off for the electrons of 12 semiconductors and 13% off for the holes of nine, which were mostly too light."}, "notes": ["A carrier's mass is the harmonic mean over directions.", "The distance to the next band is the least at one k-point, among the states within 0.1 eV of the edge.", "Spin–orbit coupling on its heavy atoms can change the masses markedly.", "Spin–orbit coupling splits a degenerate valence top, and can make the holes' density-of-states mass lighter.", "Coordinates of k are in the reciprocal axes of the conventional cell.", "The remaining notes are on the crystal's structure and ground state.", "The gap in r²SCAN is typically 20 to 30% too narrow, by our tests."], "caution": "Some of these results are doubtful; see the notes after them.", "structure": {"cell": {"a": 5.638, "c": 11.346}, "sites": [["Be", "2a", 0, 0, 0], ["Cd", "2c", 0, 0.5, 0.25], ["Sn", "2b", 0, 0, 0.5], ["Sn", "2d", 0, 0.5, 0.75], ["P", "8g", 0.2232, 0.2278, 0.8858]], "relaxed_in": "r²SCAN", "starting_structure": "a calculated one from the Open Quantum Materials Database"}, "values": {"electron_mass_mₑ": 0.27, "electron_masses_by_direction_mₑ": {"in the ab plane": 0.22, "along c": 0.44}, "electron_density_of_states_mass_mₑ": 0.49, "effective_density_of_conduction_states_at_300_K_per_cm3": 8.7e+18, "conduction_bottom_at": "zone-boundary point k = (0.5, 0.5, 0)", "distance_to_the_next_conduction_band_eV": 0.33, "hole_mass_mₑ": 0.38, "hole_masses_by_direction_mₑ": {"in the ab plane": 0.35, "along c": 0.44}, "hole_density_of_states_mass_mₑ": 0.9, "effective_density_of_valence_states_at_300_K_per_cm3": 2.1e+19, "valence_top_at": "Γ", "distance_to_the_next_valence_band_eV": 0.0}, "ground_state": {"method": "r²SCAN", "program": "dft", "energy_above_hull_meV_per_atom": 28, "magnetic_order": "none"}, "notes_on_the_results": {"notes": ["Two bands meet at the valence top.", "HSE06 puts the conduction bottom at Γ, so the electrons' masses may differ from these."]}, "run_times": {"this_property": ["r²SCAN single point with band energies (8 atoms, 4×4×4 k-mesh, bands at 49 k-points): 36 s on 4 vCPUs (Intel Xeon).", "r²SCAN single point with band energies, 5 runs (8 atoms, 4×4×4 k-mesh): from 10 s (bands at 257 k-points) to 17 s (bands at 320 k-points) on 16 vCPUs (AMD EPYC), summing to 66 s.", "BoltzTraP2, band interpolation and Boltzmann transport (8 atoms, 5 bands, 774 irreducible k-points): 25 s on 4 vCPUs (Intel Xeon).", "Together these used 22 vCPU-minutes."]}}